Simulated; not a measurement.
{"formula": "K2TlAlO4", "space_group": "I-4", "property": "orbital make-up of the electronic states", "method": {"name": "r²SCAN, with Löwdin's projections of the states", "program": "our DFT code", "known_error": "In our tests on 61 crystals, our DFT code and VASP agreed within 0.05 eV on a centre and 1 point on a share nine times in ten, but another choice of orbitals often changes a share by 10 to 60% of itself, and typically moves a centre by 0.1 eV, or by 0.3 for an early metal's d and 0.7 for a metal's p."}, "notes": ["Our DFT code projects the states on free atoms' orbitals, made orthogonal by Löwdin's method, and our own script averages over energy, so counts and shares are approximate.", "A shell's centre is the mean energy of the middle 80% of its filled states, over all its element's atoms, and its marks are the means around their 10% and 90% points. Its count includes its share of the bonds, so a formally empty shell has one too.", "What a shell has below the lowest energy that is counted, as in the 2s bands of N, O and F, is left out, so its count can be short.", "Energies are from the valence-band top, and states are counted down to −12 eV, or −17 for K 3p and Tl 6s. A shell may have gaps between its marks, so its centre is a mean and needn't be a level. Weight in a distant band can pull a mark far out, and the centre too.", "The shares of the highest filled and the lowest empty state are means over any states that are degenerate with them. Those within 0.3 eV can differ, since a flatter band nearby can outweigh that state.", "These states are calculated without spin–orbit coupling, which would split Tl 6p.", "The remaining notes are on the crystal's structure and ground state.", "The gap in r²SCAN is typically 20 to 30% too narrow, by our tests."], "caution": "Some of these results are doubtful; see the notes after them.", "values": {"filled_shells": {"K 3p": {"electrons_per_atom": 6.0, "centre_eV": -11.81, "lower_mark_eV": -12.2, "upper_mark_eV": -11.4}, "Tl 6s": {"electrons_per_atom": 0.8, "centre_eV": -5.07, "lower_mark_eV": -5.3, "upper_mark_eV": -3.4}, "Tl 6p": {"electrons_per_atom": 0.8, "centre_eV": -2.17, "lower_mark_eV": -3.7, "upper_mark_eV": -0.8}, "Al 3p": {"electrons_per_atom": 0.7, "centre_eV": -2.2, "lower_mark_eV": -5.5, "upper_mark_eV": -1.1}, "O 2p": {"electrons_per_atom": 5.1, "centre_eV": -1.35, "lower_mark_eV": -3.8, "upper_mark_eV": -0.2}}, "shares_within_0.3_eV_of_the_valence_band_top_percent": {"O 2p": 94, "Tl 6p": 1, "the rest": 5}, "shares_within_0.3_eV_of_the_conduction_band_bottom_percent": {"O 2p": 32, "Tl 6s": 19, "the rest": 48}, "shares_of_the_highest_filled_state_percent": {"O 2p": 94, "the rest": 5}, "shares_of_the_lowest_empty_state_percent": {"O 2p": 29, "Tl 6s": 17, "the rest": 54}}, "structure": {"cell": {"a": 5.856, "c": 7.684}, "sites": [["K", "2a", 0, 0, 0], ["K", "2c", 0, 0.5, 0.25], ["Tl", "2b", 0, 0, 0.5], ["Al", "2d", 0, 0.5, 0.75], ["O", "8g", 0.1489, 0.2851, 0.6333]], "relaxed_in": "r²SCAN", "starting_structure": "a calculated one from the Alexandria database"}, "ground_state": {"method": "r²SCAN", "program": "our DFT code", "energy_above_hull_meV_per_atom": 75, "magnetic_order": "none"}, "notes_on_the_results": {"notes": ["The highest energy at which K 3p holds most of the states is −11.41 eV, and the next band begins 1.70 eV above that.", "The rest of the states lies in shells that aren't named, such as most elements' outer s, or in no orbital, as between the atoms. At the conduction-band bottom it is so large that the named shells are a poor description. Most metals' empty p shells aren't projected on, so their neighbours' counts and shares take in part of that weight."]}, "run_times": {"this_property": ["Our DFT code, r²SCAN single point with density of states (8 atoms, 6×6×6 k-mesh, 14×14×14 k-mesh for the density of states): 32 s on 16 vCPUs (Intel Xeon)."]}}